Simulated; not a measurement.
{"formula": "Rb5AsSe4Cl2", "space_group": "Amm2", "property": "electric field gradients and quadrupole couplings", "method": {"name": "r²SCAN+rVV10", "program": "dft", "known_error": "In our tests on 74 crystals, 83 quadrupole couplings of various elements lay typically 10% from the measured ones, and within 25% four times in five, though small ones can be far off."}, "notes": ["The gradients are for atoms at rest. Vzz is the tensor's principal value of largest size. A coupling is the size of eQVzz/h, for the isotope's tabulated quadrupole moment Q (Stone, IAEA, INDC(NDS)-0833, 2021). A site's number counts its element's sites in the structure's order.", "The remaining notes are on the crystal's structure and ground state.", "The gap in r²SCAN+rVV10 is typically 20 to 30% too narrow, by our tests."], "structure": {"cell": {"a": 10.095, "b": 10.965, "c": 7.956}, "sites": [["Rb", "2a", 0, 0, 0], ["Rb", "8f", 0.2514, 0.1924, 0.497], ["As", "2b", 0.5, 0, 0.0269], ["Se", "4c", 0.3117, 0, 0.857], ["Se", "4e", 0.5, 0.1699, 0.199], ["Cl", "4d", 0, 0.2401, 0.2465]], "relaxed_in": "r²SCAN+rVV10", "starting_structure": "a calculated one from the Alexandria database"}, "values": {"sites": {"Rb1": {"Vzz_1e21_V_per_m2": 3.03, "asymmetry": 0.13, "isotope": "87Rb", "quadrupole_coupling_size_MHz": 9.77, "highest_NQR_line_MHz": 4.9}, "Rb2": {"Vzz_1e21_V_per_m2": 5.01, "asymmetry": 0.65, "isotope": "87Rb", "quadrupole_coupling_size_MHz": 16.2, "highest_NQR_line_MHz": 8.65}, "As": {"Vzz_1e21_V_per_m2": 2.6, "asymmetry": 0.62, "isotope": "75As", "quadrupole_coupling_size_MHz": 19.6, "highest_NQR_line_MHz": 10.4}, "Se1": {"Vzz_1e21_V_per_m2": 51.0, "asymmetry": 0.02}, "Se2": {"Vzz_1e21_V_per_m2": 53.7, "asymmetry": 0.07}, "Cl": {"Vzz_1e21_V_per_m2": -1.48, "asymmetry": 0.57, "Vzz_axis": "along c", "isotope": "35Cl", "quadrupole_coupling_size_MHz": 2.92, "highest_NQR_line_MHz": 1.54}}}, "ground_state": {"method": "r²SCAN+rVV10", "program": "dft", "energy_above_hull_meV_per_atom": 71, "magnetic_order": "none"}, "notes_on_the_results": {"notes": ["By Löwdin's projections, Cl's p orbital along the axis of Vzz holds 1.94 electrons, and the two across it 1.94 each on average. These counts move charge from anions to cations, so they compare only between sites with like neighbours, and to about 0.03 electron. In our tests an imbalance of under 0.2 electron followed the gradient poorly."]}, "run_times": {"this_property": ["r²SCAN+rVV10 single point with electric field gradients (12 atoms, 96 k-points): 37 s on 4 vCPUs (Intel Xeon).", "r²SCAN+rVV10 single point (12 atoms, 96 k-points): 85 s on 4 vCPUs (Intel Xeon).", "Together these used 8.1 vCPU-minutes."]}}